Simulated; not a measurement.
{"formula": "Ag2MgSnS4", "space_group": "P-42m", "property": "point defect", "of": {"defect": "Ag vacancy"}, "method": {"name": "HSE06 supercell at one k-point, with the atoms held where r²SCAN left them after a search in PBEsol, and corrected for its size", "program": "VASP 6.6.1, with our DFT code for the band gap and the permittivities, and pydefect 0.10.1 for the correction"}, "notes": ["Charges from +1 to −1 were calculated, in a supercell of 48 atoms whose images lie 10.0 Å apart. There, at one mean-value k-point, away from Γ, VASP relaxed eight defect structures with PBEsol, and then, with r²SCAN, the best at each charge that the defect held. A relaxation stops, often at its first step in the second functional, once it is predicted to gain under 4 meV more in the first or 8 meV in the second, and that gain is counted. One that runs out of steps may have up to 50 meV left. The size correction (after Kumagai and Oba) uses a static permittivity of 8.3 to 8.6 by axis.", "Only the nearest neighbours are listed, so longer bonds may be left out.", "The remaining notes are on the crystal's structure and ground state.", "r²SCAN puts Cu's and Ag's filled d levels too high, so such a compound's gap is typically 0.6 to 1.1 eV too narrow, and can close."], "caution": "Some of these results are doubtful; see the notes after them.", "values": {"host_band_gap_eV": 1.59, "stable_charges": null, "transition_levels": [{"charges": "+1/0", "above_valence_band_eV": null, "below_conduction_band_eV": null}, {"charges": "0/-1", "above_valence_band_eV": null, "below_conduction_band_eV": null}]}, "structure": {"cell": {"a": 5.65, "c": 5.98}, "sites": [["Ag", "2e", 0.5, 0, 0], ["Mg", "1b", 0.5, 0.5, 0.5], ["Sn", "1c", 0, 0, 0.5], ["S", "4n", 0.2471, 0.2471, 0.2653]], "relaxed_in": "r²SCAN", "starting_structure": "a calculated one, made by putting other elements into a structure from the Materials Project or the Crystallography Open Database and relaxing it with the learned potential PET-OMat"}, "ground_state": {"method": "r²SCAN", "program": "our DFT code", "energy_above_hull_meV_per_atom": 22, "magnetic_order": "none"}, "notes_on_the_results": {"notes": ["VASP then ran HSE06 on three of the defect's structures and on the perfect cell, with the atoms held. Those are the states that were stable in r²SCAN or might become so, and the hybrid hasn't tested any other charge. The valence-band top is the perfect cell's highest level, moved by r²SCAN's step from its k-point to the true top, and the gap of 1.6 eV is HSE06's by our DFT code. These values leave out spin–orbit coupling, which narrows the ground state's gap by 0.02 eV.", "As the Fermi level rises through the gap, the defect's charge seems to go from +1 to 0, then −1. (+1/0) isn't settled: at a charge of 0, the search for a trapped hole found only one that has at most a quarter of its orbital on any one atom, and whose depth this method can't give. The charge of +1 may not be stable at all, since the state at a charge of 0 may lie lower. (0/−1) isn't settled: at a charge of 0, the search for a trapped hole found only one that has at most a quarter of its orbital on any one atom, and whose depth this method can't give. Whatever that state's energy, the charges +1 and −1 cross 0.14 eV above the valence-band top and 1.46 eV below the conduction-band bottom, so the acceptor level is at least that deep.", "Counting from the valence-band top, the study from r²SCAN's energies, in the same gap, has (0/−1) not settled.", "At a charge of −1, its 4 nearest S (at first 2.55 Å away) move about 0.15 Å inwards. At a charge of +1, one S atom nearby moves 1.0 Å, and then has 1 S at 2.09 Å, while one other S atom moves 1.0 Å.", "In HSE06 some of the charge is in a band at a charge of 0, so that state is left out.", "These further numbers aren't settled. A state at a charge of 0 isn't counted, since some of the charge is in a band. If it is counted, then by HSE06's own states, at +1, 0 and −1, the metastable (0/−1) lies 0.10 eV above the valence-band top. The energy of a hole in a wide orbital depends on the cell. At its one k-point, the perfect crystal's highest filled level lies 0.22 eV below the valence-band top, and the hole gains up to 0.11 eV by exchange with itself.", "The remaining notes are on the crystal's structure and ground state.", "Another structure of this formula, one from Alexandria in space group I-4, lies 17 meV per atom below the crystal."], "on_the_method": {"known_error": "This sort of defect wasn't checked systematically, but donors' levels deeper than 0.1 eV were 0.3 eV from measured ones on average, and anion vacancies' 0.5 eV."}}, "run_times": {"this_property": ["Our DFT code, r²SCAN single point (8 atoms, 48 k-points): 9 s on 4 vCPUs (Intel Xeon).", "Our DFT code, HSE06 single point with band energies (8 atoms, 5×5×5 k-mesh, bands at 3 k-points): 49 s on 16 vCPUs (AMD EPYC).", "Our DFT code, r²SCAN single point with band energies (8 atoms, 5×5×5 k-mesh, bands at 4 k-points): 13 s on 4 vCPUs (Intel Xeon).", "Our DFT code, r²SCAN DFPT Γ-point phonons, permittivity and Born charges with their ground state (8 atoms, 128 k-points, further k-points of its own for the field's response): 35 s on 16 vCPUs (AMD EPYC).", "pydefect, finite-size charge corrections, 13 runs: 2 to 3 s each on 4 vCPUs, summing to 33 s.", "Its runs, timed or not, include those on the perfect crystal, and the semilocal search for the defect's structures."]}}